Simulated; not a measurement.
{"formula": "Na4(O2)F6", "space_group": "P-1", "property": "spin–orbit splittings at the band edges", "method": {"name": "r²SCAN with spin–orbit coupling", "program": "dft", "known_error": "In our tests on 11 semiconductors with no atom heavier than tellurium, r²SCAN's split-off energies were typically 5% under the measured ones (in Carrier and Wei, arXiv:cond-mat/0403409), while its gaps are usually too narrow, and its spin splittings have had only one test against measurement (Sakano et al., arXiv:1205.3005)."}, "notes": ["The bands, and so the gap, were made self-consistent with spin–orbit coupling, with no atom moved.", "The crystal has an inversion, which with time reversal keeps every level twofold, so no band's spins are split.", "Coordinates of k are in the reciprocal axes of the conventional cell."], "structure": {"cell": {"a": 4.509, "b": 5.692, "c": 7.313, "alpha": 112.78, "beta": 90.33, "gamma": 111.46}, "sites": [["Na", "2i", 0.0385, 0.0625, 0.2374], ["Na", "2i", 0.3188, 0.6225, 0.9119], ["O", "2i", 0.4701, 0.9055, 0.4262], ["F", "2i", 0.1558, 0.3266, 0.0624], ["F", "2i", 0.1915, 0.2612, 0.6052], ["F", "2i", 0.474, 0.9678, 0.7965]], "relaxed_in": "r²SCAN", "starting_structure": "a calculated one from the Alexandria database"}, "values": {"r²SCAN_gap_without_the_coupling_eV": 0.52, "r²SCAN_gap_with_the_coupling_eV": 0.52, "valence_top_at": "Γ", "conduction_bottom_at": "near k = (0.5, −0.33, 0.08)", "valence_spin_splitting_meV": 0, "valence_spin_splitting_coefficient_α_eV_Å": 0, "conduction_spin_splitting_meV": 0, "conduction_spin_splitting_coefficient_α_eV_Å": 0}, "ground_state": {"method": "r²SCAN", "program": "dft", "energy_above_hull_meV_per_atom": 76, "magnetic_order": "none"}, "notes_on_the_results": {"notes": ["Without the coupling, neither edge is a threefold level that lies clear of the other bands, so no split-off energy is given.", "The remaining notes are on the crystal's structure and ground state.", "At its size, the gap in r²SCAN is typically 20 to 40% too narrow, by our tests, and can be under half the real one."]}, "run_times": {"this_property": ["r²SCAN+SOC single point with band energies (12 atoms, 100 k-points, with a search for the band edges over many further k-points): 24 s on 16 vCPUs (Intel Xeon)."]}}